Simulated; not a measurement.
{"formula": "Sr3Rh2Zn4", "space_group": "C2/m", "property": "electric field gradients and quadrupole couplings", "method": {"name": "r²SCAN", "program": "dft", "known_error": "In our tests on 74 crystals, 83 quadrupole couplings of various elements lay typically 10% from the measured ones, and within 25% four times in five, though small ones can be far off."}, "notes": ["The gradients are for atoms at rest. Vzz is the tensor's principal value of largest size. A coupling is the size of eQVzz/h, for the isotope's tabulated quadrupole moment Q (Stone, IAEA, INDC(NDS)-0833, 2021). A site's number counts its element's sites in the structure's order."], "caution": "Some of these results are doubtful; see the notes after them.", "values": {"sites": {"Sr1": {"Vzz_1e21_V_per_m2": 4.49, "asymmetry": 0.87, "isotope": "87Sr", "quadrupole_coupling_size_MHz": 33.1, "highest_NQR_line_MHz": 5.16}, "Sr2": {"Vzz_1e21_V_per_m2": -3.96, "asymmetry": 0.37, "isotope": "87Sr", "quadrupole_coupling_size_MHz": 29.2, "highest_NQR_line_MHz": 4.81}, "Rh": {"Vzz_1e21_V_per_m2": 3.11, "asymmetry": 0.02}, "Zn1": {"Vzz_1e21_V_per_m2": 6.77, "asymmetry": 0.88, "Vzz_axis": "at 89° to its shortest bond (to Rh)", "isotope": "67Zn", "quadrupole_coupling_size_MHz": 20.0, "highest_NQR_line_MHz": 5.39}, "Zn2": {"Vzz_1e21_V_per_m2": 6.44, "asymmetry": 0.79, "Vzz_axis": "at 88° to its shortest bond (to Rh)", "isotope": "67Zn", "quadrupole_coupling_size_MHz": 19.0, "highest_NQR_line_MHz": 5.2}}}, "structure": {"cell": {"a": 11.557, "b": 4.338, "c": 8.686, "beta": 100.94}, "sites": [["Sr", "2a", 0, 0, 0], ["Sr", "4i", 0.3269, 0, 0.3444], ["Rh", "4i", 0.3942, 0, 0.724], ["Zn", "4i", 0.0514, 0, 0.3781], ["Zn", "4i", 0.2816, 0, 0.9369]], "relaxed_in": "r²SCAN", "starting_structure": "a calculated one from the Alexandria database"}, "ground_state": {"method": "r²SCAN", "program": "dft", "energy_above_hull_meV_per_atom": 53, "magnetic_order": "none"}, "notes_on_the_results": {"notes": ["At Sr1, Sr2 and Rh, a coarser mesh of k-points may change the gradient by up to a quarter, or by 0.04 × 10²¹ V/m² where it is small.", "Where the asymmetry is near 1, Vzz's sign and axis say little."]}, "run_times": {"this_property": ["r²SCAN single point with electric field gradients, 2 runs (9 atoms): 22 s (960 k-points) and 43 s (1,920 k-points) on 16 vCPUs (AMD EPYC)."]}}